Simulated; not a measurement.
{"film": "amorphous AlN", "guest": "K", "charge": "+1", "method": "Plane-wave PAW DFT in our DFT code, at Γ, in fixed periodic cells with one added atom of the guest. Many starts were proposed by a learned potential, and r²SCAN found every structure here, with a cutoff of 330 eV, coarse grids and a held total spin. Energies are single points at those structures, with a free spin and the program's search for lower electronic states, in r²SCAN, r²SCAN+rVV10 and PBEsol at 570 eV, and in HSE06 and DD-PBE0 at 510 eV. (The cutoffs are smooth, and the program's warnings quote their upper ends, 10% higher.) Another method may prefer another site, spin or path than r²SCAN's. DD-PBE0 is PBE0 with 1/ε∞ of exact exchange, here 0.23. A full shell with a wide gap was tested for a magnetic state only in r²SCAN. There is no spin–orbit coupling, and no thermal or zero-point term. A cell's highest filled and lowest empty Kohn–Sham levels are given where they lie at the guest, shifted for its images, which can put them outside the gap.", "cells": "The film is modelled by 6 periodic cells, with no surface, which were chosen from 12 for a low energy and a wide gap. First the learned potential PET-MAD-S 1.6 quenched them from the melt at a median rate of about 100 K/ps, with springs to keep hot anions from pairing. r²SCAN, in an earlier build of our DFT code, then aged each by keeping whichever of over 100 local disturbances lowered it, and r²SCAN+rVV10 relaxed it to zero stress. This record uses 3 of them.", "check_against_measurements": "This film and charge haven't been checked. In the method's main check, which it missed, singly charged ions' barriers in SiO₂ and As₂Se₃ were about a quarter too low. Six looser comparisons were from 56% too low to 31% too high, and four disputed or doubtful measurements were missed by factors of 2 to 9.", "known_errors": "Cells' barriers scatter by a median 21% of their mean. A missed chain leaves a barrier too high, and a missed site too low. Searched twice as hard from another seed, 11 barriers under 2.8 eV moved by a mean of 7% (37% at worst). Higher ones are usually too high: 11 moved by a mean of 12% (39% at worst), mostly downwards. The RPA, at r²SCAN's structures, differed from 113 full shells' barriers by a mean of 4%, and VASP's r²SCAN from 14 barriers by 1%. In cells four times as large, 9 barriers at charge +1 moved by a mean of 1.4%, and 3 other saddles weren't found again. Real films have rarer and deeper traps, and other defects, than a few small cells do.", "film_alone": {"atoms_in_a_cell": {"Al": 54, "N": 54}, "density_g_per_cm3": 3.11, "r²SCAN_permittivity_at_Γ_as_a_median_of_three_cells": {"static": 9.71, "optical": 4.26}, "gap_at_Γ_eV": {"r²SCAN": 2.81, "r²SCAN+rVV10": 2.77, "PBEsol": 2.27, "HSE06": 3.54, "DD-PBE0": 4.12}}, "definitions": "A cell's barrier is the highest top on the lowest chain of hops found that takes the guest from its lowest site to a site at least 10 Å away, and counts from the lowest site. The search, in r²SCAN, pulled the guest from the low sites in many directions, ran elastic bands between some of them, converged the saddles that mattered, and relaxed to both sides of each. The other methods were run only at the first site and r²SCAN's one or two highest tops, so they can miss their own highest. It's that atom's own barrier, with no field and no other defect. The charge is the whole cell's, and the barrier has no correction for its images. The film's strain energy is that of its atoms as they stand, with the guest taken away, over the untouched film. Its lasting change compares the last site with the first, each emptied and relaxed. Two of the film's atoms count as bonded up to 0.33 Å over their covalent radii's sum, unless both are Si, Ge, B or P and they share two or more N, O or C neighbours. A bond is listed as broken or made only if their distance also changes by over 0.5 Å, and a metal's contacts with metals, Si or Ge aren't listed.", "this_charge's_mean_energy_over_the_stablest_at_mid-gap_eV": {"r²SCAN": 0.0, "HSE06": 0.0}, "mean_barrier_eV": {"r²SCAN": 4.52, "r²SCAN+rVV10": 4.53, "PBEsol": 4.19, "HSE06": 4.44, "DD-PBE0": 4.44}, "methods_spread_percent_of_r²SCAN's": 8, "methods_agree_on_the_cells'_order": true, "rates": {"about": "log₁₀ of the rate a second of such a move, from each method's mean barrier, with an assumed prefactor of 10¹³ a second, no field, and the film and the charge unchanged. An error of 0.2 eV is 1.5 powers of ten at 400 °C.", "100 °C": {"r²SCAN": -48.0, "r²SCAN+rVV10": -48.2, "PBEsol": -43.6, "HSE06": -47.0, "DD-PBE0": -47.0, "r²SCAN's_slowest_and_fastest_cells": [-61.0, -31.4]}, "400 °C": {"r²SCAN": -20.8, "r²SCAN+rVV10": -20.9, "PBEsol": -18.4, "HSE06": -20.2, "DD-PBE0": -20.2, "r²SCAN's_slowest_and_fastest_cells": [-28.0, -11.6]}}, "by_cell": {"cell 1": {"search": "6 paths that a learned potential proposed, 268 pulls and 16 bands met 67 sites and 23 converged saddles, in 8,149 force calls, of which the last 4,717 gained little or nothing.", "barrier_eV": {"r²SCAN": 3.29, "r²SCAN+rVV10": 3.22, "PBEsol": 2.71, "HSE06": 3.29, "DD-PBE0": 3.26, "RPA on r²SCAN's orbitals, at Γ only, with a screening cutoff of 400 eV": 3.22}, "r²SCAN": {"lowest_site": {"film's_bonds_changed": {"broken": {"Al–N": 5}, "made": {"Al–N": 7}}, "neighbours_Å": "N 2.45, N 2.53, N 2.82, Al 2.84, Al 2.93, N 3.01, N 3.05, Al 3.08", "guest's_Bader_charge_e": 0.75, "cell's_moment_μB": 0, "film's_strain_energy_eV": 3.0, "atoms_within_3.6_Å_of_the_guest_xyz": "N 1.94 -1.22 0.86; N -1.62 -0.66 1.83; N -1.60 2.13 -0.93; Al 0.09 2.75 -0.70; Al -2.08 0.65 -1.96; Al -2.35 -1.74 0.58; N -2.65 -0.89 -1.11; N -0.63 -0.09 -2.99; Al 0.74 -1.37 -2.66; Al 1.68 -0.83 2.55; N 0.80 2.95 0.93; N 1.24 2.30 -2.03; Al 2.49 2.09 1.25; N -1.21 -3.27 0.42; Al 2.72 1.23 -1.89; Al 2.29 -2.73 -0.12; N 1.22 -2.92 -1.69"}, "highest_top": {"distance_from_the_lowest_site_Å": 8.9, "film's_bonds_changed_since_then": {"broken": {"Al–N": 8}, "made": {"Al–N": 6}}, "neighbours_Å": "N 2.29, N 2.43, Al 2.59, N 2.63, Al 2.65, N 2.70, N 2.70, Al 2.78, N 2.81, Al 2.87", "guest's_Bader_charge_e": 0.68, "cell's_moment_μB": 0, "film's_strain_energy_eV": 4.13, "atoms_within_3.6_Å_of_the_guest_xyz": "N -0.49 -0.01 -2.24; N 1.76 0.54 1.59; Al 1.85 -1.30 1.25; N -1.19 -0.02 2.35; Al 0.43 1.60 -2.07; N -2.28 -1.42 0.20; N 0.46 -2.40 1.16; Al -1.82 -1.24 -1.67; Al -1.19 -1.80 1.75; N 0.25 2.74 -0.53; Al -2.61 0.52 1.08; Al 0.33 1.10 2.72; Al 1.60 2.39 0.79; N 2.30 1.29 -1.80; N -0.51 -2.63 -1.84; N 2.95 -1.45 -0.13; Al 0.33 -1.42 -3.06; Al 0.06 -3.59 -0.23"}, "hops": [{"top_eV": 1.94, "neighbours_at_the_top_Å": "N 2.44, Al 2.45, N 2.46, Al 2.49, N 2.50, N 2.57, N 3.12, N 3.17", "next_site_eV": 0.4, "neighbours_there_Å": "N 2.43, Al 2.61, N 2.62, Al 2.75, N 2.79, N 2.82, N 2.85, Al 2.86, Al 2.87, N 2.89, N 2.98, N 3.01, Al 3.65", "guest_moves_Å": 2.7, "film's_largest_move_Å": 2.5, "lesser_sites_passed": 2}, {"top_eV": 2.8, "neighbours_at_the_top_Å": "N 2.34, N 2.35, Al 2.48, N 2.51, Al 2.56, N 2.58, Al 2.64, N 2.75, N 2.77, Al 2.79, N 3.25", "next_site_eV": 0.88, "neighbours_there_Å": "N 2.36, Al 2.49, N 2.54, N 2.59, Al 2.61, N 2.64, Al 2.71, N 2.85, N 2.96, N 3.08", "guest_moves_Å": 4.7, "film's_largest_move_Å": 1.5, "lesser_sites_passed": 3}, {"top_eV": 3.29, "neighbours_at_the_top_Å": "N 2.29, N 2.43, Al 2.59, N 2.63, Al 2.65, N 2.70, N 2.70, Al 2.78, N 2.81, Al 2.87", "next_site_eV": 0.68, "neighbours_there_Å": "N 2.42, N 2.44, N 2.50, Al 2.52, N 2.59, Al 2.63, N 2.66, N 2.67, Al 2.69, N 2.70, Al 2.71, Al 2.85", "guest_moves_Å": 5.4, "film's_largest_move_Å": 1.3, "lesser_sites_passed": 2}, {"top_eV": 2.95, "neighbours_at_the_top_Å": "N 2.39, N 2.41, Al 2.45, N 2.52, N 2.57, Al 2.58, Al 2.73, N 2.85", "next_site_eV": 1.56, "neighbours_there_Å": "N 2.34, Al 2.54, N 2.65, N 2.67, Al 2.73, N 2.77, N 2.77, Al 2.84, N 2.89", "guest_moves_Å": 3.5, "film's_largest_move_Å": 1.3}, {"top_eV": 2.49, "neighbours_at_the_top_Å": "N 2.38, N 2.38, Al 2.44, N 2.48, N 2.56, Al 2.60, N 2.68, Al 2.70, Al 2.85", "next_site_eV": 1.34, "neighbours_there_Å": "N 2.30, N 2.35, Al 2.49, Al 2.56, N 2.57, N 2.65, N 2.71, Al 2.91, N 3.29", "guest_moves_Å": 0.5, "film's_largest_move_Å": 1.7}, {"top_eV": 2.99, "neighbours_at_the_top_Å": "N 2.39, N 2.42, N 2.48, Al 2.52, N 2.57, Al 2.58, N 2.60, Al 2.65", "next_site_eV": 1.98, "neighbours_there_Å": "N 2.32, N 2.48, N 2.54, N 2.58, Al 2.62, Al 2.64, N 2.69, Al 2.71, Al 2.85", "guest_moves_Å": 5.3, "film's_largest_move_Å": 1.4, "lesser_sites_passed": 3}], "film's_bonds_changed_at_the_end": {"broken": {"Al–N": 8}, "made": {"Al–N": 5}}, "lasting_change_in_the_film_eV": -0.95}}, "cell 2": {"search": "15 paths that a learned potential proposed, 223 pulls and 12 bands met 111 sites and 68 converged saddles, in 9,961 force calls, of which the last 4,861 gained little or nothing.", "barrier_eV": {"r²SCAN": 5.48, "r²SCAN+rVV10": 5.58, "PBEsol": 5.38, "HSE06": 5.28, "DD-PBE0": 5.31}, "r²SCAN": {"lowest_site": {"film's_bonds_changed": {"broken": {"Al–N": 7}, "made": {"Al–N": 7}}, "neighbours_Å": "N 2.60, N 2.63, Al 2.82, N 2.82, N 2.83, Al 2.92, N 2.93, N 2.93, N 2.96, Al 3.08, N 3.29", "guest's_Bader_charge_e": 0.74, "cell's_moment_μB": 0, "film's_strain_energy_eV": 0.66, "atoms_within_3.6_Å_of_the_guest_xyz": "N 0.96 -2.25 0.87; N -0.50 0.82 -2.45; Al -0.64 -2.70 -0.48; N 0.12 1.95 2.03; N -2.42 1.05 1.03; Al 2.02 1.19 1.74; N 2.90 0.04 0.39; N -2.12 -1.98 0.44; N 1.74 -1.28 -2.02; Al 0.47 2.35 -1.87; Al 0.23 -0.93 -2.91; Al -1.23 2.68 0.88; Al -1.33 0.89 2.72; Al -3.14 -0.43 0.01; Al 0.88 -1.50 2.70; Al 2.83 0.10 -1.52; N -0.87 -0.89 3.05; N -1.05 -2.19 -2.34; N 2.26 1.96 -1.69; Al -2.25 1.55 -2.12; Al 2.94 -1.78 0.74; N -0.54 3.38 -0.76"}, "highest_top": {"distance_from_the_lowest_site_Å": 3.2, "film's_bonds_changed_since_then": {"broken": {"Al–N": 2}, "made": {"Al–N": 1}}, "neighbours_Å": "N 2.28, N 2.39, N 2.41, Al 2.67, Al 2.71, N 2.81, N 2.84", "guest's_Bader_charge_e": 0.67, "cell's_moment_μB": 0, "highest_filled_level": {"over_the_film's_valence_edge_eV": -0.07, "share_on_the_guest": 0.04}, "film's_strain_energy_eV": 4.92, "atoms_within_3.6_Å_of_the_guest_xyz": "N 0.22 0.88 2.09; N -0.44 -2.06 -1.13; N 0.82 1.81 -1.36; Al 2.20 0.61 -1.39; Al -2.71 0.06 -0.12; Al 0.29 -0.81 2.67; N -2.13 0.62 -1.72; N 2.81 0.16 0.35; Al 1.99 1.20 1.77; Al -1.02 -2.73 0.38; Al -0.81 1.99 -2.04; Al -1.64 -1.18 -2.27; N -0.62 -2.34 2.10; Al 0.76 -2.06 -2.47; N 2.40 -1.03 -2.18; N -2.90 -1.73 0.55; Al 1.67 3.14 -0.50"}, "hops": [{"top_eV": 5.48, "neighbours_at_the_top_Å": "N 2.28, N 2.39, N 2.41, Al 2.67, Al 2.71, N 2.81, N 2.84", "next_site_eV": 2.36, "neighbours_there_Å": "N 2.44, N 2.54, Al 2.61, Al 2.62, N 2.73, N 2.75, Al 2.84, N 2.88, N 2.92, N 3.06", "guest_moves_Å": 6.6, "film's_largest_move_Å": 1.0, "lesser_sites_passed": 1}, {"top_eV": 4.7, "neighbours_at_the_top_Å": "N 2.47, Al 2.52, N 2.53, N 2.55, Al 2.59, Al 2.70, N 2.73, N 2.85, Al 2.93, N 3.21", "next_site_eV": 2.37, "neighbours_there_Å": "N 2.45, N 2.52, N 2.58, N 2.58, Al 2.67, Al 2.68, Al 2.73, N 3.01, N 3.11, N 3.19", "guest_moves_Å": 1.3, "film's_largest_move_Å": 2.1, "lesser_sites_passed": 4}, {"top_eV": 3.77, "neighbours_at_the_top_Å": "N 2.30, N 2.31, Al 2.45, N 2.54, Al 2.67, N 2.75, N 2.83, Al 2.86, N 3.29", "next_site_eV": 0.56, "neighbours_there_Å": "N 2.65, N 2.67, Al 2.69, N 2.76, Al 2.84, N 2.88, Al 2.89, Al 2.89, N 2.90, Al 2.92, Al 2.94, N 3.07", "guest_moves_Å": 3.9, "film's_largest_move_Å": 1.4}, {"top_eV": 4.97, "neighbours_at_the_top_Å": "N 2.29, N 2.33, Al 2.42, N 2.45, Al 2.48, Al 2.58, N 2.63, N 2.73, N 3.01", "next_site_eV": 3.68, "neighbours_there_Å": "N 2.26, Al 2.32, N 2.45, N 2.53, N 2.53, Al 2.55, N 2.76, N 2.85, Al 2.87, N 2.89, N 3.16", "guest_moves_Å": 4.3, "film's_largest_move_Å": 0.8, "lesser_sites_passed": 1}], "film's_bonds_changed_at_the_end": {"broken": {"Al–N": 8}, "made": {"Al–N": 8}}, "lasting_change_in_the_film_eV": 0.28}}, "cell 3": {"search": "5 paths that a learned potential proposed, 216 pulls and 5 bands met 70 sites and 22 converged saddles, in 8,274 force calls, of which the last 4,738 gained little or nothing.", "barrier_eV": {"r²SCAN": 4.8, "r²SCAN+rVV10": 4.81, "PBEsol": 4.48, "HSE06": 4.74, "DD-PBE0": 4.74}, "r²SCAN": {"lowest_site": {"film's_bonds_changed": "none", "neighbours_Å": "N 2.50, N 2.57, N 2.67, Al 2.75, Al 2.86, N 2.89, N 2.89, N 2.91, Al 2.96, Al 3.01, N 3.04", "guest's_Bader_charge_e": 0.71, "cell's_moment_μB": 0, "film's_strain_energy_eV": 0.7, "atoms_within_3.6_Å_of_the_guest_xyz": "N -2.05 -1.12 -0.90; N 2.38 0.20 -0.94; N -1.18 -1.22 2.07; Al -0.73 2.63 0.33; Al 1.34 1.30 -2.17; N 1.86 -0.97 1.98; N -0.58 1.92 2.09; N 0.76 2.66 -0.91; Al -1.84 -2.21 0.64; Al 1.02 1.05 2.57; Al -0.89 -0.85 -2.75; Al 0.39 -2.22 2.02; N -2.19 1.96 -0.77; Al 2.94 0.17 0.80; Al 2.22 -1.62 -1.43; Al -1.86 0.44 2.53; N -0.27 0.88 -3.13; Al -3.22 0.43 -0.47; N 2.31 1.80 1.53; N 0.69 -1.91 -2.79; N -0.30 -3.43 0.83"}, "highest_top": {"distance_from_the_lowest_site_Å": 4.9, "film's_bonds_changed_since_then": {"broken": {"Al–N": 1}, "made": {"Al–N": 1}}, "neighbours_Å": "N 2.26, N 2.37, N 2.38, Al 2.48, Al 2.52, N 2.63, N 2.70, Al 2.71, Al 2.76, Al 2.78, N 2.88, N 2.89, N 3.04", "guest's_Bader_charge_e": 0.6, "cell's_moment_μB": 0, "film's_strain_energy_eV": 2.8, "atoms_within_3.6_Å_of_the_guest_xyz": "N 1.48 1.57 -0.69; N -0.55 -1.21 1.95; N -1.90 -0.84 -1.17; Al -2.11 -1.00 0.83; Al 2.10 -0.17 -1.39; N 2.20 -1.44 -0.03; Al -0.03 2.60 -0.54; N 0.62 -0.72 -2.53; Al -0.29 0.56 2.64; Al 1.68 -1.32 1.74; Al -1.08 0.29 -2.54; N -2.51 0.74 1.13; Al -0.51 -2.16 -1.82; N -0.04 2.48 1.47; N -1.33 1.95 -1.67; Al 1.82 2.04 1.13; Al -2.69 1.19 -0.66; N 1.88 0.50 2.35; N -0.50 -3.44 -0.43"}, "hops": [{"top_eV": 4.59, "neighbours_at_the_top_Å": "N 2.33, N 2.50, Al 2.58, N 2.64, Al 2.72, N 2.73, N 2.75, N 2.76", "next_site_eV": 3.21, "neighbours_there_Å": "N 2.41, N 2.46, N 2.50, Al 2.60, N 2.67, Al 2.71, N 2.73, N 2.81", "guest_moves_Å": 4.1, "film's_largest_move_Å": 1.5, "lesser_sites_passed": 3}, {"top_eV": 4.29, "neighbours_at_the_top_Å": "N 2.36, N 2.51, N 2.55, N 2.58, Al 2.67, Al 2.76, Al 2.77, N 2.88, N 3.08", "next_site_eV": 2.88, "neighbours_there_Å": "N 2.43, N 2.46, Al 2.54, N 2.69, N 2.76, N 2.78, N 2.82, Al 2.82, N 2.88", "guest_moves_Å": 3.7, "film's_largest_move_Å": 1.3, "lesser_sites_passed": 1}, {"top_eV": 4.29, "neighbours_at_the_top_Å": "N 2.40, Al 2.42, N 2.52, N 2.60, Al 2.63, N 2.67, Al 2.80, N 2.81, Al 2.84", "next_site_eV": 1.99, "neighbours_there_Å": "N 2.53, N 2.54, N 2.62, N 2.65, Al 2.66, Al 2.67, N 2.67, Al 2.69, Al 2.85, Al 2.95, N 3.03, N 3.10", "guest_moves_Å": 3.1, "film's_largest_move_Å": 1.6, "lesser_sites_passed": 1}, {"top_eV": 4.8, "neighbours_at_the_top_Å": "N 2.26, N 2.37, N 2.38, Al 2.48, Al 2.52, N 2.63, N 2.70, Al 2.71, Al 2.76, Al 2.78, N 2.88, N 2.89, N 3.04", "next_site_eV": 2.32, "neighbours_there_Å": "N 2.39, N 2.43, N 2.61, Al 2.65, Al 2.67, Al 2.72, N 2.72, N 2.82, N 2.88, Al 2.89", "guest_moves_Å": 5.6, "film's_largest_move_Å": 1.7, "lesser_sites_passed": 6}, {"top_eV": 4.36, "neighbours_at_the_top_Å": "N 2.32, N 2.38, N 2.44, N 2.51, Al 2.53, Al 2.56, Al 2.59, Al 2.68, N 2.75, Al 2.78, N 2.83, N 3.17", "next_site_eV": 3.21, "neighbours_there_Å": "N 2.41, N 2.46, N 2.50, Al 2.60, N 2.67, Al 2.71, N 2.73, N 2.81", "guest_moves_Å": 3.3, "film's_largest_move_Å": 1.5}, {"top_eV": 4.29, "neighbours_at_the_top_Å": "N 2.36, N 2.51, N 2.55, N 2.58, Al 2.67, Al 2.76, Al 2.77, N 2.88, N 3.08", "next_site_eV": 2.88, "neighbours_there_Å": "N 2.43, N 2.46, Al 2.54, N 2.69, N 2.76, N 2.78, N 2.82, Al 2.82, N 2.88", "guest_moves_Å": 3.7, "film's_largest_move_Å": 1.3, "lesser_sites_passed": 1}], "film's_bonds_changed_at_the_end": {"broken": {"Al–N": 2}, "made": {"Al–N": 2}}, "lasting_change_in_the_film_eV": 0.0}}}, "doubts": ["Some of these results are doubtful; see the notes after them."], "notes_on_the_results": {"doubts": ["In cell 3 the guest leaves the film damaged, so a lower way probably exists, which may be a collective one."]}, "run_times": ["further relaxations at one charge, in r²SCAN at the searches' cutoff, in our DFT code, 3 runs (109 atoms): 461 to 690 s each on 8 vCPUs (AMD EPYC).", "a stretch of the search for hops, in r²SCAN at the searches' cutoff, in our DFT code, 9 runs (109 atoms): 1,068 to 7,578 s each on 8 vCPUs (AMD EPYC, Intel Xeon).", "searches for saddles and their ends with a learned potential, and not DFT, 6 runs (109 atoms): 410 to 623 s each on one shared H100.", "saddles from proposed paths, in r²SCAN at the searches' cutoff, in our DFT code, 3 runs (109 atoms): 1,224 to 4,104 s each on 8 vCPUs (AMD EPYC).", "bands that could complete a lower chain, in r²SCAN at the searches' cutoff, in our DFT code, 2 runs (109 atoms): 28 to 59 s each on one H100.", "single points in r²SCAN, with the search for lower states, in our DFT code, 12 runs (108 to 109 atoms): 33 to 217 s each on 8 vCPUs (AMD EPYC, Intel Xeon).", "single points in r²SCAN, then r²SCAN+rVV10, then PBEsol, with the search for lower states, in our DFT code, 6 runs (109 atoms): 49 to 100 s each on 8 vCPUs (AMD EPYC).", "single points in HSE06, then DD-PBE0, with the search for lower states, in our DFT code, 6 runs (109 atoms): 11 to 20 s each on one H200.", "relaxations of the film with the guest taken out, in r²SCAN at the searches' cutoff, in our DFT code, 3 runs (108 atoms): 128 to 283 s each on 4 vCPUs (AMD EPYC, Intel Xeon).", "single point with r²SCAN, then the RPA, in our DFT code, 2 runs (109 atoms): 25 to 29 s each on one H200."]}